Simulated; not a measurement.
{"formula": "BeSe", "space_group": "P4_2/mnm", "property": "infrared spectrum", "method": {"name": "r²SCAN, from the harmonic vibrations at Γ and the Born charges", "program": "dft", "known_error": "In our tests of r²SCAN on 200 measured infrared and Raman lines of 41 crystals, half of the frequencies were within 1.6% and nine in ten within 7%, soft ones worst, but no intensity was compared with a measurement."}, "notes": ["Only a few kinds of bond are examined in naming a mode's motion, so it may also stretch others.", "The lines are at their harmonic, transverse frequencies. Stability away from Γ wasn't calculated. Intensities are areas, averaged over directions and for a mole of the formula as it's written. A relative one has the largest as 100, and is null where symmetry forbids the line. Brackets give the direction of the field that is absorbed. Only the main shares of the kinetic energy are given.", "The remaining notes are on the crystal's structure and ground state.", "The gap in r²SCAN is typically 20 to 30% too narrow, by our tests."], "values": {"infrared_active_lines": 4, "strongest_line_cm-1": 448, "its_intensity_km_per_mol": 568, "total_intensity_km_per_mol": 978, "highest_polar_longitudinal_frequency_cm-1": 610, "lines": [{"frequency_cm-1": 42, "symmetry": "B1g", "relative_intensity": null, "raman_active": true, "kinetic_energy": "Se 93%"}, {"frequency_cm-1": 95, "symmetry": "Eg", "relative_intensity": null, "raman_active": true, "kinetic_energy": "Se 91%"}, {"frequency_cm-1": 146, "symmetry": "B1u", "relative_intensity": null, "raman_active": false, "kinetic_energy": "Se 92%"}, {"frequency_cm-1": 152, "symmetry": "A1g", "relative_intensity": null, "raman_active": true, "kinetic_energy": "Se 93%"}, {"frequency_cm-1": 173, "symmetry": "A2g", "relative_intensity": null, "raman_active": false, "kinetic_energy": "Se 95%"}, {"frequency_cm-1": 187, "symmetry": "Eu (⊥ c)", "relative_intensity": 0, "raman_active": false, "kinetic_energy": "Se 98%"}, {"frequency_cm-1": 237, "symmetry": "B2g", "relative_intensity": null, "raman_active": true, "kinetic_energy": "Se 100%"}, {"frequency_cm-1": 370, "symmetry": "A2g", "relative_intensity": null, "raman_active": false, "kinetic_energy": "Be 95%", "motion": "stretches Be–Se"}, {"frequency_cm-1": 393, "symmetry": "B1g", "relative_intensity": null, "raman_active": true, "kinetic_energy": "Be 93%", "motion": "stretches Be–Se"}, {"frequency_cm-1": 448, "symmetry": "Eu (⊥ c)", "relative_intensity": 100, "raman_active": false, "kinetic_energy": "Be 89%", "motion": "stretches Be–Se"}, {"frequency_cm-1": 470, "symmetry": "B1u", "relative_intensity": null, "raman_active": false, "kinetic_energy": "Be 92%", "motion": "stretches Be–Se"}, {"frequency_cm-1": 503, "symmetry": "Eg", "relative_intensity": null, "raman_active": true, "kinetic_energy": "Be 91%", "motion": "stretches Be–Se"}, {"frequency_cm-1": 519, "symmetry": "A1g", "relative_intensity": null, "raman_active": true, "kinetic_energy": "Be 93%", "motion": "stretches Be–Se"}, {"frequency_cm-1": 533, "symmetry": "Eu (⊥ c)", "relative_intensity": 21, "raman_active": false, "kinetic_energy": "Be 99%", "motion": "stretches Be–Se"}, {"frequency_cm-1": 543, "symmetry": "A2u (∥ c)", "relative_intensity": 51, "raman_active": false, "kinetic_energy": "Be 90%", "motion": "stretches Be–Se"}, {"frequency_cm-1": 566, "symmetry": "B2g", "relative_intensity": null, "raman_active": true, "kinetic_energy": "Be 100%", "motion": "stretches Be–Se"}]}, "structure": {"cell": {"a": 6.267, "c": 3.666}, "sites": [["Be", "4f", 0.1691, 0.1691, 0], ["Se", "4g", 0.191, 0.809, 0]], "relaxed_in": "r²SCAN", "starting_structure": "a calculated one from the Alexandria database"}, "ground_state": {"method": "r²SCAN", "program": "dft", "energy_above_hull_meV_per_atom": 62, "magnetic_order": "none"}, "notes_on_the_results": {"notes": ["By symmetry, the optical modes are 2A1g + 2B1g + 2B2g + 2Eg, seen in Raman spectra alone; A2u + 3Eu, seen in infrared spectra alone; and 2A2g + 2B1u, seen in neither.", "The Born charges, as means over directions and each element's atoms, are 1.63 for Be and −1.63 for Se. A line's dipole needn't follow from the mean Born charges, since their principal values run from −2.06 to −1.28 for Se.", "The remaining notes are on the crystal's structure and ground state.", "The crystal lies 62 meV per atom above another structure of this formula, one from the Materials Project in space group F-43m."]}, "run_times": {"this_property": ["r²SCAN DFPT Γ-point phonons, permittivity and Born charges with their ground state (8 atoms, 72 k-points, 225-point k-mesh for the density and further k-points of its own for the field's response): 74 s on 4 vCPUs (Intel Xeon)."]}}